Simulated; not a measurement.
{"layers_of": "C6H6", "formula": "C6H6", "series": "Only the coverage changes.", "abbreviations": {"C6H6": "benzene, C6H6"}, "face": "C54-TiSi₂(111)", "about": "Part of a network of reactions for the thermal atomic layer deposition of TiSi2 on itself. The slab was cut from the crystal at rev-vdW-DF2's lattice (a = 4.805, b = 8.267, c = 8.541 Å), and is 6.9 Å thick, with its lowest 42% of atoms held and Si outermost. In rev-vdW-DF2 it had the lowest surface energy of 26 endings of 9 low-index faces that aren't polar, each in its smallest cell, at chemical potentials midway between those of the film's equilibria with its two neighbouring solids. In rev-vdW-DF2's tests of this slab with Cl, CO and an adatom, a finer k-mesh than the energies' moved an energy of adsorption by up to 0.01 eV (1.1%), a wider cell (where the site was the same) by 0.006 eV (0.5%), and more held layers by 0.04 eV (3.5%), where the percentages are of those energies' mean size. The film is taken to be this form of the crystal, though it may grow in another, or be amorphous.", "method": "Plane-wave PAW DFT in our DFT code. rev-vdW-DF2 made the structures and vibrations, from starts that learned potentials proposed, and r²SCAN+rVV10, optB88-vdW and RPBE are single points on those structures. optB88-vdW is close kin to rev-vdW-DF2, so their agreement shows little. RPBE has no dispersion, so it binds large fragments too weakly, to the slab and to each other. A star marks what is adsorbed. Energies are electronic, with no zero-point energy unless they say so. PET-MAD ran with D3 dispersion. The slab is Ti32Si64, with its lowest 40 atoms held, in a cell of 1.82 nm² by 25 Å, with a dipole correction. Its k-mesh is 2×2 shifted for structures and 2×2 shifted for energies, which are extrapolated from a Gaussian smearing of 0.2 eV. Each energy had a search for lower electronic states. rev-vdW-DF2's also tested for a magnet, and the other methods have spin only where it found one. Each layer is the lowest that was found with every copy whole and touching the slab, and with no atom of the slab over about 1.8 Å from its site. It has to repeat with the cell, so an order that doesn't fit is missed. Copies may not come within bonding distance, of about 1.25 single bonds, except by metal, Si or B atoms, or as bare P. Nothing here tests a layer against breaking up, or against a compound of the film. The cell holds only a few copies, and some counts can't pack evenly in it. So where the binding jumps, and by how much, depends on the cell as well as on the ligand. ", "known_errors": ["Against 9 binding energies of H, O and small molecules on Ru, Rh and Ir, derived from measurements, the mean absolute error was 0.33 eV (29% of the mean size) in rev-vdW-DF2, 0.49 (43%) in r²SCAN+rVV10, 0.33 (29%) in optB88-vdW and 0.29 (25%) in RPBE. In rev-vdW-DF2, all of them were too strong. RPBE's error is mostly that of NH₃ and two alkanes, which it binds too weakly or not at all. In rev-vdW-DF2, 7 differences between them of over 0.2 eV (0.61 on average) were 25% off, and 100% had the right sign. So rev-vdW-DF2 missed our pass mark (0.2 eV and 25%, with differences under 50% off and 85% right in sign). Trends between faces are barely tested. No measured case had a halogen, a precursor or a large ligand, or was on Mo or a compound.", "Against the 7 densest layers seen in vacuum on Ru and Rh, the mean absolute error was 0.10 of a layer (17% of the mean size) in rev-vdW-DF2, 0.14 (23%) in r²SCAN+rVV10, 0.10 (17%) in optB88-vdW and 0.08 (14%) in RPBE. Ours end where one more molecule binds by under 30 kT, partly at assumed temperatures, and Cl's and Br's were 56% and 31% too dense in rev-vdW-DF2, though slow sticking may limit the measured ones. Against 2 measured falls of binding with coverage on Ru, the mean absolute error was 0.18 eV (41% of the mean size) in rev-vdW-DF2, 0.15 (34%) in r²SCAN+rVV10, 0.18 (40%) in optB88-vdW and 0.07 (16%) in RPBE. So rev-vdW-DF2 met our pass mark (20% in the layers, and 0.2 eV and 50% in the falls). No measured case was of a large ligand, or on Mo or a compound.", "For 42 random fragments and faces, a search twice as long from another seed differed by 0.010 eV a copy on average over 216 counts (4% of their mean change with coverage), and 0.24 at worst, where no atom of the slab had moved by over 0.8 Å. Where one had, it was 0.037 eV a copy on average over 69 counts (11% of their mean change with coverage), and 0.23 at worst.", "In 54 random cases with no spin in the narrower cells, VASP's r²SCAN+rVV10 gave the changes in a copy's mean energy with coverage within 0.011 eV of this program's on average (2.4% of their mean size), and 0.05 eV at worst."], "search": "At each count the learned potential PET-MAD began 48 to 112 relaxations, of ordered and random arrangements and of changes to the lowest. Another learned potential also ranked the lowest, with short anneals. DFT relaxed up to 5 of each count, and a lower one may exist.", "reaction": "C6H6(g) → C6H6*", "how_to_read": "A further copy's energy is the mean for those added since the row before. Structures have z from the clean slab's highest atom, and leave out H. Distances between copies leave out H.", "clean_face_in_rev-vdW-DF2": {"sides_Å": [[13.97, 0.0], [-5.93, 13.0]], "repeats_of_its_smallest_cell": 8, "work_function_eV": 4.68, "highest_atoms_Å": "Si 1.44 2.29 -2.36; Si 5.94 3.92 -2.36; Si 0.96 7.17 -2.36; Si 10.44 5.54 -2.36; Si 5.46 8.79 -2.36; Si 0.48 12.04 -2.36; Si -4.01 10.42 -2.36; Si 10.91 0.67 -2.36; Ti 11.31 3.15 -1.77; Ti 1.84 4.78 -1.77; Ti -3.13 8.03 -1.77; Ti 6.34 6.40 -1.77; Ti 1.36 9.66 -1.77; Ti -3.61 12.91 -1.77; Ti 5.86 11.28 -1.77; Ti 6.82 1.53 -1.77; Ti 13.36 0.94 -1.00; Ti 3.89 2.56 -1.00; Ti -1.08 5.81 -1.00; Ti 8.39 4.19 -1.00; Ti 3.41 7.44 -1.00; Ti -1.56 10.69 -1.00; Ti 7.91 9.06 -1.00; Ti 2.93 12.31 -1.00; Si -0.28 3.47 -0.64; Si 4.22 5.10 -0.64; Si -0.76 8.35 -0.64; Si 8.71 6.72 -0.64; Si 3.74 9.97 -0.64; Si 4.70 0.22 -0.64; Si 8.23 11.60 -0.64; Si 9.19 1.85 -0.64; Si 1.60 2.08 0.00; Si 6.09 3.70 0.00; Si 1.12 6.96 0.00; Si 10.59 5.33 0.00; Si 5.61 8.58 0.00; Si 0.64 11.83 0.00; Si -3.86 10.21 0.00; Si 11.07 0.45 0.00"}, "layers": [{"copies": 1, "per_nm²": 0.6, "each_further_copy_eV": {"rev-vdW-DF2": -0.48, "r²SCAN+rVV10": -0.49, "optB88-vdW": -0.57, "RPBE": 0.22, "range": "0.79 eV, 180% of their mean size (0.09 eV without RPBE)", "signs": "differ, but only by RPBE's"}, "in_rev-vdW-DF2": {"copies_by_their_bonds": {"no bond to the slab": 1}, "mean_bader_charge_e": 0.02, "work_function_eV": 4.47, "largest_move_of_a_slab_atom_Å": 0.03, "structure_Å": "C 4.44 12.25 3.01; C 3.05 12.29 2.89; C 2.39 13.52 2.85; C 3.11 14.71 2.92; C 4.50 14.67 3.03; C 5.17 13.44 3.07"}}, {"copies": 2, "per_nm²": 1.1, "each_further_copy_eV": {"rev-vdW-DF2": -0.48, "r²SCAN+rVV10": -0.48, "optB88-vdW": -0.59, "RPBE": 0.23, "range": "0.82 eV, 184% of their mean size (0.11 eV without RPBE)", "signs": "differ, but only by RPBE's"}, "mean_of_all_copies_eV": {"rev-vdW-DF2": -0.48, "r²SCAN+rVV10": -0.49, "optB88-vdW": -0.58, "RPBE": 0.23}, "in_rev-vdW-DF2": {"copies_by_their_bonds": {"no bond to the slab": 2}, "to_the_nearest_other_copy_Å": "4.20", "mean_bader_charge_e": 0.0, "work_function_eV": 4.39, "largest_move_of_a_slab_atom_Å": 0.03, "structure_Å": "C 7.69 5.87 2.85; C 8.40 4.69 3.13; C 9.78 4.74 3.34; C 10.46 5.97 3.26; C 9.75 7.14 2.98; C 8.37 7.09 2.78; C -0.50 0.65 2.88; C -1.12 1.91 2.88; C -0.35 3.07 3.01; C 1.03 2.97 3.13; C 1.65 1.72 3.12; C 0.88 0.56 3.00"}}, {"copies": 3, "per_nm²": 1.7, "each_further_copy_eV": {"rev-vdW-DF2": -0.5, "r²SCAN+rVV10": -0.53, "optB88-vdW": -0.63, "RPBE": 0.3, "range": "0.93 eV, 190% of their mean size (0.13 eV without RPBE)", "signs": "differ, but only by RPBE's"}, "mean_of_all_copies_eV": {"rev-vdW-DF2": -0.48, "r²SCAN+rVV10": -0.5, "optB88-vdW": -0.6, "RPBE": 0.25}, "in_rev-vdW-DF2": {"copies_by_their_bonds": {"no bond to the slab": 3}, "to_the_nearest_other_copy_Å": "3.79 to 3.84", "mean_bader_charge_e": -0.01, "work_function_eV": 4.35, "largest_move_of_a_slab_atom_Å": 0.03, "structure_Å": "C 0.93 3.58 3.14; C -0.38 3.89 2.74; C -1.35 2.89 2.71; C -1.03 1.59 3.08; C 0.27 1.28 3.48; C 1.25 2.27 3.50; C 9.78 6.98 3.08; C 8.45 7.25 2.75; C 7.50 6.23 2.78; C 7.88 4.93 3.14; C 9.21 4.66 3.47; C 10.16 5.68 3.44; C -2.13 12.50 2.77; C -1.72 11.18 3.00; C -0.38 10.89 3.22; C 0.57 11.92 3.22; C 0.16 13.24 3.01; C -1.19 13.53 2.78"}}, {"copies": 4, "per_nm²": 2.2, "each_further_copy_eV": {"rev-vdW-DF2": -0.53, "r²SCAN+rVV10": -0.56, "optB88-vdW": -0.69, "RPBE": 0.31, "range": "1.00 eV, 191% of their mean size (0.16 eV without RPBE)", "signs": "differ, but only by RPBE's"}, "mean_of_all_copies_eV": {"rev-vdW-DF2": -0.5, "r²SCAN+rVV10": -0.52, "optB88-vdW": -0.62, "RPBE": 0.27}, "in_rev-vdW-DF2": {"copies_by_their_bonds": {"no bond to the slab": 4}, "to_the_nearest_other_copy_Å": "3.71 to 3.73", "mean_bader_charge_e": -0.02, "work_function_eV": 4.34, "largest_move_of_a_slab_atom_Å": 0.02, "structure_Å": "C 0.88 3.75 3.13; C -0.42 4.01 2.70; C -1.38 3.00 2.71; C -1.04 1.72 3.15; C 0.26 1.45 3.59; C 1.22 2.47 3.57; C 4.83 10.24 3.12; C 3.52 10.46 2.71; C 2.60 9.40 2.72; C 2.99 8.14 3.15; C 4.31 7.92 3.57; C 5.23 8.97 3.55; C 9.88 7.10 3.10; C 8.56 7.31 2.69; C 7.64 6.25 2.71; C 8.04 4.99 3.17; C 9.36 4.79 3.59; C 10.28 5.84 3.55; C -2.42 12.66 2.71; C -2.09 11.37 3.13; C -0.80 11.08 3.56; C 0.18 12.08 3.57; C -0.15 13.37 3.15; C -1.45 13.66 2.72"}}, {"copies": 5, "per_nm²": 2.8, "each_further_copy_eV": {"rev-vdW-DF2": 0.82, "r²SCAN+rVV10": 0.86, "optB88-vdW": 0.73, "RPBE": 1.89, "range": "1.16 eV, 108% of their mean size (0.13 eV without RPBE)", "signs": "agree"}, "mean_of_all_copies_eV": {"rev-vdW-DF2": -0.23, "r²SCAN+rVV10": -0.24, "optB88-vdW": -0.35, "RPBE": 0.59}, "in_rev-vdW-DF2": {"copies_by_their_bonds": {"no bond to the slab": 4, "C to 1 Si; C to 1 Si and 1 Ti; H to 1 Ti": 1}, "bonds_to_the_slab_Å": {"C–Si": "1.95 to 1.98", "C–Ti": "2.61", "H–Ti": "2.04"}, "to_the_nearest_other_copy_Å": "3.55 to 3.73", "mean_bader_charge_e": -0.27, "work_function_eV": 4.28, "largest_move_of_a_slab_atom_Å": 0.52, "structure_Å": "C 4.17 11.01 3.49; C 3.48 9.96 2.88; C 3.90 8.65 3.08; C 5.00 8.38 3.89; C 5.68 9.43 4.51; C 5.27 10.75 4.31; C 2.24 4.22 3.83; C 1.11 3.62 3.27; C 0.01 4.41 2.93; C 0.03 5.78 3.16; C 1.16 6.38 3.73; C 2.26 5.60 4.07; C 3.85 -0.07 2.79; C 4.14 -1.39 3.13; C 5.44 -1.74 3.51; C 6.44 -0.77 3.54; C 6.15 0.55 3.19; C 4.85 0.90 2.82; C 13.22 -0.91 1.59; C 14.17 -0.80 2.73; C 13.97 0.10 3.73; C 12.79 0.95 3.74; C 12.03 1.10 2.63; C 12.47 0.42 1.36; C 7.59 5.97 2.73; C 7.94 4.66 3.07; C 9.24 4.37 3.49; C 10.19 5.39 3.57; C 9.84 6.70 3.23; C 8.54 6.99 2.82"}}, {"copies": 6, "per_nm²": 3.3, "each_further_copy_eV": {"rev-vdW-DF2": -0.5, "r²SCAN+rVV10": -0.52, "optB88-vdW": -0.69, "RPBE": 0.22, "range": "0.91 eV, 189% of their mean size (0.19 eV without RPBE)", "signs": "differ, but only by RPBE's"}, "mean_of_all_copies_eV": {"rev-vdW-DF2": -0.28, "r²SCAN+rVV10": -0.29, "optB88-vdW": -0.41, "RPBE": 0.53}, "in_rev-vdW-DF2": {"copies_by_their_bonds": {"no bond to the slab": 5, "C to 1 Si; C to 1 Si and 1 Ti; H to 1 Ti": 1}, "bonds_to_the_slab_Å": {"C–Si": "1.95 to 1.98", "C–Ti": "2.61", "H–Ti": "2.04"}, "to_the_nearest_other_copy_Å": "3.53 to 3.55", "mean_bader_charge_e": -0.23, "work_function_eV": 4.25, "largest_move_of_a_slab_atom_Å": 0.56, "structure_Å": "C 10.39 5.55 4.21; C 10.43 6.91 4.50; C 9.46 7.77 3.97; C 8.45 7.26 3.16; C 8.41 5.90 2.86; C 9.38 5.04 3.38; C 5.26 1.11 3.02; C 6.24 0.18 3.38; C 7.38 0.60 4.06; C 7.54 1.95 4.39; C 6.57 2.88 4.02; C 5.43 2.46 3.33; C 7.28 11.03 3.39; C 7.59 11.44 4.69; C 6.71 12.27 5.39; C 5.52 12.69 4.79; C 5.21 12.28 3.49; C 6.09 11.45 2.80; C 4.73 6.75 3.57; C 3.63 7.13 2.81; C 3.02 8.37 3.03; C 3.51 9.22 4.03; C 4.61 8.83 4.79; C 5.23 7.60 4.56; C 1.21 2.31 3.49; C -0.11 1.98 3.14; C -1.00 2.99 2.78; C -0.59 4.32 2.76; C 0.72 4.65 3.11; C 1.62 3.65 3.48; C -1.75 8.82 1.61; C -0.84 8.88 2.79; C -1.04 9.77 3.79; C -2.18 10.69 3.76; C -2.89 10.89 2.63; C -2.45 10.18 1.37"}}, {"copies": 7, "per_nm²": 3.9, "each_further_copy_eV": {"rev-vdW-DF2": 7.42, "r²SCAN+rVV10": 7.64, "optB88-vdW": 7.82, "RPBE": 10.96, "range": "3.54 eV, 42% of their mean size (0.40 eV without RPBE)", "signs": "agree"}, "mean_of_all_copies_eV": {"rev-vdW-DF2": 0.82, "r²SCAN+rVV10": 0.85, "optB88-vdW": 0.77, "RPBE": 2.02}, "in_rev-vdW-DF2": {"copies_by_their_bonds": {"C to 1 Si (×2)": 2, "C to 1 Si; C to 1 Si and 1 Ti; H to 1 Ti": 2, "C to 1 Si and 1 Ti (×2); H to 1 Ti": 1, "no bond to the slab": 1, "C to 1 Si (×2); H to 1 Ti": 1}, "bonds_to_the_slab_Å": {"C–Si": "1.92 to 2.15", "C–Ti": "2.40 to 2.56", "H–Ti": "1.92 to 2.13"}, "to_the_nearest_other_copy_Å": "3.36 to 3.44", "mean_bader_charge_e": -1.05, "work_function_eV": 3.69, "largest_move_of_a_slab_atom_Å": 0.48, "structure_Å": "C 2.99 10.89 1.20; C 3.97 11.15 2.29; C 3.55 11.65 3.48; C 2.16 11.98 3.70; C 1.33 12.14 2.64; C 1.88 11.95 1.25; C 7.95 7.24 1.55; C 8.98 7.64 2.57; C 8.64 8.41 3.64; C 7.25 8.80 3.83; C 6.41 8.78 2.78; C 6.98 8.43 1.42; C -1.10 3.94 1.45; C -0.12 4.07 2.57; C -0.52 4.58 3.76; C -1.91 4.95 3.93; C -2.70 5.19 2.86; C -2.07 5.14 1.48; C 3.25 5.59 1.52; C 4.20 5.65 2.67; C 4.01 6.52 3.69; C 2.86 7.43 3.70; C 2.13 7.63 2.59; C 2.54 6.95 1.31; C -1.83 8.80 1.51; C -1.26 8.53 2.85; C -1.35 9.42 3.87; C -2.03 10.69 3.70; C -2.52 11.08 2.51; C -2.33 10.24 1.29; C 5.65 3.19 4.98; C 5.79 2.35 3.87; C 6.86 2.53 2.99; C 7.79 3.54 3.22; C 7.66 4.38 4.33; C 6.59 4.20 5.21; C 13.31 -0.95 1.60; C 14.20 -0.87 2.79; C 13.95 -0.01 3.81; C 12.74 0.79 3.82; C 11.99 0.94 2.71; C 12.51 0.36 1.41"}}, {"copies": 8, "per_nm²": 4.4, "each_further_copy_eV": {"rev-vdW-DF2": 3.3, "r²SCAN+rVV10": 3.34, "optB88-vdW": 3.29, "RPBE": 5.73, "range": "2.44 eV, 62% of their mean size (0.05 eV without RPBE)", "signs": "agree"}, "mean_of_all_copies_eV": {"rev-vdW-DF2": 1.13, "r²SCAN+rVV10": 1.16, "optB88-vdW": 1.08, "RPBE": 2.48}, "in_rev-vdW-DF2": {"copies_by_their_bonds": {"C to 1 Si; C to 1 Si and 1 Ti; H to 1 Ti": 4, "C to 1 Si (×2)": 2, "C to 1 Si and 1 Ti (×2)": 2}, "bonds_to_the_slab_Å": {"C–Si": "1.95 to 2.09", "C–Ti": "2.46 to 2.60", "H–Ti": "2.04 to 2.09"}, "to_the_nearest_other_copy_Å": "3.38 to 3.44", "mean_bader_charge_e": -1.2, "work_function_eV": 3.59, "largest_move_of_a_slab_atom_Å": 0.51, "structure_Å": "C 7.15 11.99 1.44; C 7.84 11.74 2.74; C 7.57 12.47 3.84; C 6.55 13.51 3.81; C 6.02 13.95 2.65; C 6.53 13.41 1.34; C 3.13 5.49 1.44; C 3.82 5.24 2.74; C 3.55 5.97 3.84; C 2.54 7.01 3.81; C 2.01 7.44 2.65; C 2.52 6.90 1.34; C 8.11 2.27 1.50; C 8.61 1.92 2.86; C 8.31 2.67 3.94; C 7.50 3.87 3.82; C 7.15 4.37 2.62; C 7.59 3.71 1.35; C 2.89 10.56 1.62; C 3.81 10.91 2.76; C 3.27 11.30 3.94; C 1.83 11.40 4.07; C 1.07 11.56 2.96; C 1.78 11.64 1.63; C -1.13 4.06 1.62; C -0.20 4.41 2.76; C -0.74 4.80 3.94; C -2.19 4.90 4.06; C -2.95 5.06 2.96; C -2.24 5.14 1.62; C 3.91 1.02 1.12; C 4.85 1.10 2.29; C 4.36 1.39 3.52; C 2.94 1.64 3.68; C 2.18 1.98 2.62; C 2.87 2.13 1.27; C 7.93 7.52 1.12; C 8.87 7.60 2.29; C 8.38 7.90 3.52; C 6.96 8.15 3.68; C 6.20 8.48 2.62; C 6.89 8.63 1.27; C -1.84 8.77 1.50; C -1.34 8.42 2.86; C -1.65 9.17 3.94; C -2.46 10.37 3.82; C -2.80 10.87 2.62; C -2.36 10.22 1.35"}}], "denser_layers": "The search stopped once further copies bound over 3.5 eV more weakly than a lone one on PET-MAD. Beyond 6 in the cell further copies are unbound against C6H6(g) in every method, so those rows are forced packings. A real layer may saturate well before that.", "unevenness": "In rev-vdW-DF2 these counts lie above patches of a thinner and a denser layer: 5 (0.66 eV a cell), 7 (2.06 eV a cell). Either the copies gather into islands, or the cell or the search missed a lower arrangement.", "lower_structures": ["In rev-vdW-DF2, with 5 in the cell, a start in which a copy rose out of contact with the slab ended 1.28 eV a cell lower, so that layer is at best metastable.", "In rev-vdW-DF2, with 7 in the cell, a start in which a copy rose out of contact with the slab ended 0.22 eV a cell lower, so that layer is at best metastable."], "whether_the_methods_agree_on_further_copies": {"margin_eV": 0.05, "on_each_member's_sign": {"agree": 3, "disagree": 5}, "on_each_pair's_order": {"agree": 18, "disagree": 3, "too_close_to_tell": 7}}, "run_times": ["a search for a fragment's layers with the learned potential PET-MAD (192 atoms): 5,663 s on 16 vCPUs (AMD EPYC).", "anneals by molecular dynamics, and relaxations with a learned potential, and not DFT, 8 runs (108 to 192 atoms): 124 to 143 s each on one shared H100.", "relaxations with a learned potential, and not DFT, 8 runs (108 to 192 atoms): 2 to 4 s each on one shared H100.", "rev-vdW-DF2 relaxation of a slab in our DFT code, 35 runs (96 to 192 atoms): 48 to 716 s each on 16 vCPUs (AMD EPYC).", "rev-vdW-DF2 single point on a slab in our DFT code, with a search for lower electronic states, 10 runs (96 to 192 atoms): 31 to 371 s each on 16 vCPUs (AMD EPYC).", "r²SCAN+rVV10 single point on a slab in our DFT code, with a search for lower electronic states, 9 runs (96 to 192 atoms): 117 to 177 s each on 16 vCPUs (AMD EPYC).", "optB88-vdW single point on a slab in our DFT code, with a search for lower electronic states, 9 runs (96 to 192 atoms): 30 to 79 s each on 16 vCPUs (AMD EPYC).", "RPBE single point on a slab in our DFT code, with a search for lower electronic states, 9 runs (96 to 192 atoms): 22 to 54 s each on 16 vCPUs (AMD EPYC)."]}